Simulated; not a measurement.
{"property": "core-level binding energies and their shifts (XPS)", "surface": "bare InAs(110)", "species": "What this step leaves on the surface.", "step": "Dissociative adsorption, on bare InAs(110): Hf(NMe₂)₄ dissociates at its bond to NMe₂", "equation": "Hf(NMe₂)₄ → Hf(NMe₂)₃* + NMe₂*", "notation": "A star marks what is bound to the surface. NMe₂ is dimethylamido.", "molecules": ["Hf(NMe₂)₄, tetrakis(dimethylamido)hafnium (TDMAH)"], "structure_from": "r²SCAN+rVV10 in our DFT code relaxed it, after a search with a learned potential. In that functional the step's energy is -1.00 eV, where a negative one is downhill. That doesn't show that the step occurs, and the product may have lower forms.", "series": ["Core levels after a step on several surfaces: Hf(NMe₂)₄ dissociates at its bond to NMe₂, changing the surface", "Core levels after a step on bare InAs(110): M(NMe₂)₄ dissociates at its bond to NMe₂, changing the central atom M", "Core levels after a step on bare InAs(110): HfL₄ dissociates at its bond to L, changing the ligand L"], "slab": "The slab was cut from the bulk crystal, with 5 atomic layers and a bare, relaxed back. The lowest 2 are held. Here its cell has 30 In, 30 As, Hf, 8 C, 4 N and 24 H in all, on 1.57 nm², which makes 0.64 of the added species per nm².", "definition": "A binding energy is the energy that takes one electron out of that atom's core shell, with the other electrons relaxed and the nuclei held, as in the main line of an X-ray photoelectron spectrum (XPS). It counts from the clean face's vacuum level, with the substrate's own lines held where they are on the clean face, as spectra are aligned in practice. A measured spectrum counts from the sample's Fermi level, and so lies several eV lower, so it's the distances between the lines here, the substrate's included, that compare with one. A shift is this line less the other, so that a positive one is a higher binding energy. Its initial-state part is the change in the depth of the shell's Kohn–Sham level without a hole, and its final-state part is the rest, which is negative where the hole is better screened. Satellites, multiplets and vibrations are left out.", "method": "Plane-wave PAW DFT in VASP 6.6.1, in r²SCAN, HSE06 and PBEsol, all on that one structure, with a cutoff of 450 eV, real-space projectors, Gaussian smearing of 0.05 eV, a shifted 2×2 mesh, and the Coulomb kernel cut off across the vacuum. The PAW files are In_d, As_GW, Hf_sv_GW, C, N_GW and H. Each energy is the difference of two self-consistent total energies, with and without the hole (ΔSCF). The hole is spherical and has no spin, and the rest of the core is frozen. The runs have no spin. The electron leaves the slab. Our own classical correction turns the thin slab, with a hole in every cell, into a thick solid with one hole. It treats the hole as a charge in a layered dielectric (after Komsa and Pasquarello, Phys. Rev. Lett. 110, 095505, 2013), whose permittivity is the slab's own answer to a field in r²SCAN. With a hole the bands' fillings are held, with few or no empty bands, so VASP's warnings of too few bands and of their order are expected. The energy is minimised until a step gains under 3 meV, or for at most 16 steps (twice, if those still gain over 30), in PBEsol from the ground state's orbitals, and then in each other functional from the last one's. That aims at the state which grows out of the ground state, though where the hole pulls an empty level down, electrons can drift into it. HSE06 took one point of that mesh, plus r²SCAN's change from there to the whole mesh. Charges are Bader's, from critic2, and count the hole's own. They're only a rough guide to a shift, since a hole makes its atom's basin swell, and the border between two atoms of one element moves easily. So a species' gain of Bader electrons overstates what the hole draws from the slab, most of all where its atom is bonded to the surface. A bond here is a distance within about 0.4 Å of the sum of two covalent radii.", "scale": "The calculation gives only differences, so each functional is made to match one measured line of each element, which no shift depends on: Hf 4f7/2 at 14.2 eV from the Fermi level in hafnium (as given by the X-Ray Data Booklet), with HSE06 made to match r²SCAN on HfCl4 gas instead; N 1s at 405.52 eV in NH3 gas (as given by Jana and Herbert, 2023); C 1s at 290.84 eV in CH4 gas (as given by Wang and Chong, 2025); In 3d5/2 at 443.9 eV from the Fermi level in indium (as given by the X-Ray Data Booklet), with HSE06 made to match r²SCAN on InMe3 gas instead; As 3d5/2 at 41.7 eV from the Fermi level in arsenic (as given by the X-Ray Data Booklet), with HSE06 made to match r²SCAN on AsH3 gas instead. ", "known_errors": "Our lab check was on bare and ended faces of Si, Ge, diamond and SiC, small organic molecules on Si and Ge, and bare III–V faces. r²SCAN missed 31 measured shifts between two lines of one element in one sample by 0.12 eV on average, or 25% of their mean size (HSE06 by 0.12 eV and PBEsol by 0.14 eV), and by 0.6 at most, and had the right sign in 24 of the 25 of 0.2 eV or more. It missed 6 distances between lines of unlike elements by 0.17 eV on average, or 0.06% (HSE06 by 0.16 eV and PBEsol by 0.24 eV), and by 0.3 at most. In a change of those from one species or surface to another it missed by 0.23 eV, or 25% of the changes' mean size. That met our own marks. It had no case like this one, with such a species on this sort of substrate, so these values' errors may be larger. A transition metal's own line in a compound is less sure: r²SCAN missed 6 measured shifts of Ti, Cr, Fe and Co between gases by 0.45 eV on average, or 18% (HSE06 by 0.30 eV). The scale of Hf, In and As is set in a metallic crystal, and carries over to other materials less well. On such scales r²SCAN's binding energies of gases were off from measurements by -0.1 to +0.1 eV for Sn, -1.2 to -0.3 eV for Ti, -1.1 to -0.3 eV for Cr, +0.3 to +0.4 eV for Fe and +0.2 to +0.9 eV for Co (at most 0.3%), and no other element was tested. A distance between such a line and another element's has that error too, and shifts between like compounds should be surer. On the molecules by which we chose the PAW files, r²SCAN's shifts differed on average from those of all-electron PySCF, whose whole core relaxes, by 0.04 eV for Hf (2%; 3 molecules; 0.25 eV in the final-state part alone), 0.04 eV for N (1%; 8 molecules; 0.02 eV in the final-state part alone), 0.05 eV for C (1%; 10 molecules; 0.03 eV in the final-state part alone), 0.04 eV for In (2%; 3 molecules; 0.08 eV in the final-state part alone) and 0.07 eV for As (3%; 3 molecules; 0.03 eV in the final-state part alone). In tests on a few insulators and semiconductors, a line moved by 0.03 eV on average and 0.16 at most with the holes twice as far apart, at the same coverage (21 holes, in PBEsol); by 0.03 eV on average and 0.10 at most with a thicker slab (9 holes, in PBEsol); by 0.01 eV on average and 0.08 at most with a finer k-mesh (15 holes, in PBEsol); by 0.03 eV on average and 0.13 at most with a cutoff of 600 eV and exact projectors (9 holes, in r²SCAN). Between our thin slabs of one compound, the distance of the substrate's own lines from each other varies by up to about 0.4 eV (0.7 in SrTiO₃). No shift of a surface species from a free molecule was checked against measurements, and such a one also has the error of the face's vacuum level. The lines are for this coverage, and include the field of the species in the other cells. In three PBEsol tests outside metals, a quarter of the coverage moved a line by 0.14 to 0.37 eV, or 14 to 27% of the species' change to the vacuum level. A line also depends on its structure: bonds 0.02 Å shorter moved one molecule's Hf 4f by 0.22 eV.", "substrate": {"about": "Its own lines are of a hole on one atom near the clean slab's middle, which is only 5 Å under its outermost atoms, moved by their initial-state shifts to the mean of that element's atoms there.", "binding_energy_eV": {"In 3d5/2": {"r²SCAN": 449.02, "HSE06": 448.98, "PBEsol": 448.92}, "As 3d5/2": {"r²SCAN": 45.34, "HSE06": 45.39, "PBEsol": 45.45}}, "electronic_permittivity_in_the_slab's_middle_in_r²SCAN": 12.0, "change_of_the_vacuum_level_from_the_clean_face's_in_r²SCAN_eV": -0.62}, "lines": [{"line": "Hf 4f7/2", "atom": "Hf1", "which_is": "Hf in C6H18HfN3, bonded to 3 N, and to As of the surface", "atoms_like_it_with_itself": 1, "bond_lengths_ang": {"N": [2.0, 2.0, 2.02], "surface As": [2.73]}, "height_over_the_clean_face's_outermost_heavy_atom_ang": 2.2, "binding_energy_eV": {"r²SCAN": 20.19, "HSE06": 20.1, "PBEsol": 19.88}, "shifts": [{"from": "free Hf(NMe2)4's Hf bonded to 4 N", "eV": {"r²SCAN": 0.0, "HSE06": -0.08, "PBEsol": -0.04}, "initial-state_part_in_r²SCAN_eV": 1.41, "final-state_part_in_r²SCAN_eV": -1.41}], "in_r²SCAN": {"bader_charge_without_and_with_the_hole_e": [2.19, 2.09], "species'_gain_of_bader_electrons_with_the_hole": 0.38, "correction_for_the_hole's_images_already_included_eV": 2.39}}, {"line": "N 1s", "atom": "N2", "which_is": "N in C2H6N, bonded to 2 C, and to In of the surface", "atoms_like_it_with_itself": 1, "bond_lengths_ang": {"C": [1.44, 1.45], "surface In": [2.1]}, "height_over_the_clean_face's_outermost_heavy_atom_ang": 1.7, "binding_energy_eV": {"r²SCAN": 401.61, "HSE06": 401.56, "PBEsol": 401.82}, "shifts": [{"from": "free Hf(NMe2)4's N bonded to 2 C and Hf", "eV": {"r²SCAN": -1.35, "HSE06": -1.44, "PBEsol": -1.31}, "initial-state_part_in_r²SCAN_eV": 0.42, "final-state_part_in_r²SCAN_eV": -1.77}], "in_r²SCAN": {"bader_charge_without_and_with_the_hole_e": [-1.23, -1.18], "species'_gain_of_bader_electrons_with_the_hole": 0.34, "correction_for_the_hole's_images_already_included_eV": 2.25}}, {"line": "C 1s", "atom": "C3", "which_is": "C in C2H6N, bonded to 3 H and N", "atoms_like_it_with_itself": 2, "bond_lengths_ang": {"H": [1.09, 1.1, 1.11], "N": [1.44]}, "height_over_the_clean_face's_outermost_heavy_atom_ang": 1.8, "binding_energy_eV": {"r²SCAN": 289.4, "HSE06": 289.33, "PBEsol": 289.39}, "shifts": [{"from": "free Hf(NMe2)4's C bonded to 3 H and N (the mean of 8 such atoms, at 290.92 eV in r²SCAN, which lie from 290.85 to 290.98)", "eV": {"r²SCAN": -1.52, "HSE06": -1.61, "PBEsol": -1.5}, "initial-state_part_in_r²SCAN_eV": 0.13, "final-state_part_in_r²SCAN_eV": -1.65}], "in_r²SCAN": {"bader_charge_without_and_with_the_hole_e": [0.42, -0.75], "species'_gain_of_bader_electrons_with_the_hole": 0.21, "correction_for_the_hole's_images_already_included_eV": 2.28}}, {"line": "N 1s", "atom": "N4", "which_is": "N in C6H18HfN3, bonded to 2 C and Hf", "atoms_like_it_with_itself": 3, "bond_lengths_ang": {"C": [1.45, 1.45], "Hf": [2.02]}, "height_over_the_clean_face's_outermost_heavy_atom_ang": 2.4, "binding_energy_eV": {"r²SCAN": 402.84, "HSE06": 402.8, "PBEsol": 402.97}, "shifts": [{"from": "free Hf(NMe2)4's N bonded to 2 C and Hf", "eV": {"r²SCAN": -0.12, "HSE06": -0.2, "PBEsol": -0.16}, "initial-state_part_in_r²SCAN_eV": 1.27, "final-state_part_in_r²SCAN_eV": -1.39}], "in_r²SCAN": {"bader_charge_without_and_with_the_hole_e": [-1.3, -1.2], "species'_gain_of_bader_electrons_with_the_hole": 0.19, "range_of_the_like_atoms'_initial-state_shifts_from_this_one_eV": [-0.04, 0.03], "correction_for_the_hole's_images_already_included_eV": 2.41}}, {"line": "C 1s", "atom": "C5", "which_is": "C in C6H18HfN3, bonded to 3 H and N", "atoms_like_it_with_itself": 6, "bond_lengths_ang": {"H": [1.09, 1.1, 1.1], "N": [1.45]}, "height_over_the_clean_face's_outermost_heavy_atom_ang": 3.0, "binding_energy_eV": {"r²SCAN": 290.38, "HSE06": 290.34, "PBEsol": 290.32}, "shifts": [{"from": "free Hf(NMe2)4's C bonded to 3 H and N (the mean of 8 such atoms, at 290.92 eV in r²SCAN, which lie from 290.85 to 290.98)", "eV": {"r²SCAN": -0.53, "HSE06": -0.6, "PBEsol": -0.57}, "initial-state_part_in_r²SCAN_eV": 0.79, "final-state_part_in_r²SCAN_eV": -1.32}], "in_r²SCAN": {"bader_charge_without_and_with_the_hole_e": [0.36, -0.75], "species'_gain_of_bader_electrons_with_the_hole": 0.16, "range_of_the_like_atoms'_initial-state_shifts_from_this_one_eV": [-0.06, 0.38], "correction_for_the_hole's_images_already_included_eV": 2.47}}, {"line": "In 3d5/2", "atom": "In6", "which_is": "surface In bonded to 3 As, and to N of the species", "atoms_like_it_with_itself": 1, "bond_lengths_ang": {"As": [2.62, 2.69, 2.72], "species N": [2.1]}, "height_over_the_clean_face's_outermost_heavy_atom_ang": -0.2, "binding_energy_eV": {"r²SCAN": 448.66, "HSE06": 448.63, "PBEsol": 448.59}, "shifts": [{"from": "the substrate's own line", "eV": {"r²SCAN": -0.36, "HSE06": -0.35, "PBEsol": -0.33}, "initial-state_part_in_r²SCAN_eV": -0.6, "final-state_part_in_r²SCAN_eV": 0.24}], "in_r²SCAN": {"bader_charge_without_and_with_the_hole_e": [1.02, 1.16], "correction_for_the_hole's_images_already_included_eV": 2.08}}, {"line": "As 3d5/2", "atom": "As7", "which_is": "surface As bonded to 3 In, and to Hf of the species", "atoms_like_it_with_itself": 1, "bond_lengths_ang": {"In": [2.61, 2.64, 2.72], "species Hf": [2.73]}, "height_over_the_clean_face's_outermost_heavy_atom_ang": -0.2, "binding_energy_eV": {"r²SCAN": 45.3, "HSE06": 45.37, "PBEsol": 45.41}, "shifts": [{"from": "the substrate's own line", "eV": {"r²SCAN": -0.04, "HSE06": -0.02, "PBEsol": -0.04}, "initial-state_part_in_r²SCAN_eV": -0.22, "final-state_part_in_r²SCAN_eV": 0.18}], "in_r²SCAN": {"bader_charge_without_and_with_the_hole_e": [-1.0, -0.95], "correction_for_the_hole's_images_already_included_eV": 2.07}}], "agreement_of_the_functionals": {"shifts_whose_sign_they_agree_on": 5, "shifts_whose_sign_they_disagree_on": 0, "other_shifts_within_0.1_eV_of_zero_in_one_or_more": 2, "their_mean_span": "0.07 eV, or 13% of the shifts' mean size"}, "clean_face's_top_atoms'_binding_energies_in_r²SCAN_eV": ["As bonded to 3 In, 0.0 Å deep: 45.21", "In bonded to 3 As, 0.7 Å deep: 449.32"], "structure": {"about": "In Å, with z along the outward normal. The atoms with lines are numbered, and the rest of the species and the slab's nearest atoms follow.", "cell_ang": [[12.903, 0.0, 0.0], [0.0, 12.165, 0.0], [0.0, 0.0, 25.0]], "atoms": ["Hf1 0.00 0.00 0.00", "N2 -2.67 -3.55 -0.49", "C3 -1.86 -4.74 -0.36", "N4 1.04 1.72 0.21", "C5 0.69 2.98 0.83", "In6 -2.69 -2.61 -2.36", "As7 -0.35 -1.23 -2.41", "C 0.14 -2.62 1.21", "N 0.91 -1.39 1.12", "C 2.16 -1.46 1.84", "H 0.70 -3.47 0.80", "H -0.12 -2.85 2.26", "H -0.80 -2.56 0.65", "H 1.99 -1.66 2.90", "H 2.71 -0.52 1.75", "H 2.79 -2.26 1.44", "C -3.92 -3.70 0.22", "H -3.74 -3.83 1.29", "H -4.55 -2.82 0.10", "H -4.51 -4.58 -0.11", "H -0.92 -4.63 -0.90", "H -2.36 -5.65 -0.74", "H -1.62 -4.94 0.70", "C -2.84 -0.35 1.45", "N -1.88 0.31 0.59", "C -2.44 1.49 -0.06", "H -2.40 -1.26 1.87", "H -3.74 -0.62 0.89", "H -3.14 0.31 2.28", "H -1.69 1.95 -0.73", "H -3.31 1.23 -0.68", "H -2.74 2.26 0.66", "C 2.48 1.60 0.04", "H 2.75 0.62 -0.39", "H 2.88 2.36 -0.65", "H 3.01 1.71 0.99", "H -0.39 3.08 0.92", "H 1.13 3.06 1.83", "H 1.05 3.84 0.24", "In 1.90 -2.44 -2.93", "As -4.71 -0.95 -2.20", "In -0.35 0.23 -4.61", "As -2.48 -4.27 -4.48", "As 3.99 -1.12 -2.20", "In 1.83 3.65 -2.96", "In -2.50 3.69 -2.94", "As -0.31 4.91 -2.23", "As -4.64 4.97 -2.19", "As 3.97 4.96 -2.21"]}, "run_times": ["the ground state of a slab in VASP, in PBEsol and then r²SCAN, with its answer to a field (97 atoms): 1,035 s on 16 vCPUs (AMD EPYC).", "the ground state of a slab in VASP, in PBEsol and then r²SCAN and then HSE06 (97 atoms): 2,499 s on 16 vCPUs (Intel Xeon).", "a core hole of a slab in VASP, in PBEsol and then r²SCAN, 7 runs (97 atoms): 587 to 1,070 s each on 16 vCPUs (AMD EPYC).", "a core hole of a slab in VASP, in PBEsol and then r²SCAN and then HSE06, 7 runs (97 atoms): 1,595 to 3,122 s each on 16 vCPUs (AMD EPYC, Intel Xeon)."]}